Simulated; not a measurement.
{"formula": "KGeO(PO4)", "space_group": "Pna2_1", "property": "point defect", "of": {"defect": "As on Ge's site", "site": ["Ge", "4a", 0.2489, 0.754, 0.8131]}, "method": {"name": "HSE06 supercell at one k-point, with the atoms held where r²SCAN left them after a search in PBEsol, and corrected for its size", "program": "VASP 6.6.1, with our DFT code for the band gap and the permittivities, and pydefect 0.10.1 for the correction"}, "notes": ["Charges from +1 to −1 were calculated, in a supercell of 128 atoms whose images lie 11.9 Å apart. There, at one mean-value k-point, away from Γ, VASP relaxed twelve defect structures with PBEsol, and then, with r²SCAN, the best at each charge that the defect held. A relaxation stops, often at its first step in the second functional, once it is predicted to gain under 4 meV more in the first or 8 meV in the second, and that gain is counted. One that runs out of steps may have up to 50 meV left. The size correction (after Kumagai and Oba) uses a static permittivity of 7.8 to 8.9 by axis. Of two sites it is on the one that is lowest at a charge of +1, by 0.07 eV in PBEsol. Its other charges were started only there, and on another site its levels may differ.", "Only the nearest neighbours are listed, so longer bonds may be left out.", "The remaining notes are on the crystal's structure and ground state.", "The gap in r²SCAN is typically 20 to 30% too narrow, by our tests."], "caution": "Some of these results are doubtful; see the notes after them.", "values": {"host_band_gap_eV": 5.64, "stable_charges": [1, -1], "transition_levels": [{"charges": "+1/-1", "above_valence_band_eV": 3.85, "below_conduction_band_eV": 1.79}]}, "structure": {"cell": {"a": 12.619, "b": 6.305, "c": 10.069}, "sites": [["K", "4a", 0.1087, 0.1889, 0], ["K", "4a", 0.1192, 0.779, 0.253], ["Ge", "4a", 0.1294, 0.498, 0.5641], ["Ge", "4a", 0.2489, 0.754, 0.8131], ["P", "4a", 0.0024, 0.6668, 0.8144], ["P", "4a", 0.1799, 0.0037, 0.5623], ["O", "4a", 0.0141, 0.4831, 0.4336], ["O", "4a", 0.0172, 0.5262, 0.6899], ["O", "4a", 0.0986, 0.812, 0.837], ["O", "4a", 0.0957, 0.1933, 0.2912], ["O", "4a", 0.1098, 0.1961, 0.5934], ["O", "4a", 0.109, 0.8115, 0.5323], ["O", "4a", 0.2235, 0.4668, 0.4302], ["O", "4a", 0.2298, 0.5465, 0.6881], ["O", "4a", 0.243, 0.46, 0.1773], ["O", "4a", 0.2456, 0.5413, 0.9432]], "relaxed_in": "r²SCAN", "starting_structure": "a measured one from the Crystallography Open Database"}, "ground_state": {"method": "r²SCAN", "program": "our DFT code", "energy_above_hull_meV_per_atom": 0, "magnetic_order": "none"}, "notes_on_the_results": {"notes": ["VASP then ran HSE06 on three of the defect's structures and on the perfect cell, with the atoms held. Those are the states that were stable in r²SCAN or might become so, and the hybrid hasn't tested any other charge. The valence-band top is the perfect cell's highest level, moved by r²SCAN's step from its k-point to the true top, and the gap of 5.6 eV is HSE06's by our DFT code.", "As the Fermi level rises through the gap, the defect's charge goes from +1 to −1. (+1/−1) lies 3.85 eV above the valence-band top and 1.79 eV below the conduction-band bottom. It takes more than one electron at once (negative U), and there the charge 0 lies 0.13 eV higher.", "Counting from the valence-band top, the study from r²SCAN's energies, in the same gap, has (+1/−1) at 3.83 eV.", "At a charge of +1, it has 6 O at 1.77 to 1.95 Å, where Ge had 6 O at 1.82 to 2.01 Å. At a charge of −1, it has 6 O at 2.02 to 2.19 Å, where Ge had 6 O at 1.82 to 2.01 Å.", "HSE06 often makes so wide a gap too narrow, by a few tenths of an eV or, in the widest, by over 2 eV, so levels may lie further from one edge or both than is given, and one just inside the true gap may be missed."], "on_the_method": {"known_error": "Twenty donors' levels were 0.13 eV from measured ones on average, but the eight deeper than 0.1 eV were 0.3 off and the worst 1.2."}}, "run_times": {"this_property": ["Our DFT code, r²SCAN single point (64 atoms, 12 k-points): 59 s on 4 vCPUs (Intel Xeon).", "Our DFT code, HSE06 single point (64 atoms, 12 k-points): 2.4 min on 32 vCPUs (AMD EPYC).", "Our DFT code, r²SCAN single point with band energies (64 atoms, 45 k-points, bands at 4 k-points): 45 s on 16 vCPUs (Intel Xeon).", "Our DFT code, r²SCAN DFPT Γ-point phonons, permittivity and Born charges with their ground state (64 atoms, 12 k-points, further k-points of its own for the field's response): 5.9 min on 16 vCPUs (Intel Xeon).", "pydefect, finite-size charge corrections, 13 runs: 2 to 3 s each on 4 vCPUs, summing to 34 s.", "Its runs, timed or not, include those on the perfect crystal, and the semilocal search for the defect's structures."]}}